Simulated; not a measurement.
{"material": "amorphous Ge₁₄Ga₈Te₇₈", "nominal_atomic_percent": {"Ga": 8.0, "Ge": 14.0, "Te": 78.0}, "how_its_cells_were_made": "A learned potential (a NEP) cooled 6 melts of about 100 atoms (starting temperature 1200 K) at 0.7 K/ps, under 0.3 GPa, and another, PET-MAD, annealed them. VASP, in r²SCAN+rVV10 without spin, then relaxed each glass's atoms and volume at 0 K. The melts were cooled under a load, which was chosen to bring six trial glasses near their measured densities. So fast a quench leaves more disorder than a real glass has, and the composition may really crystallise or unmix.", "cell": "Number 5 of 6. One cell's values scatter about the glass's.", "atoms_in_the_cell": {"Ga": 8, "Ge": 14, "Te": 78}, "structure": {"method": "A learned potential's quench, last relaxed in r²SCAN+rVV10 by our DFT code.", "cubic_cell_side_angstrom": 15.191, "positions_angstrom": {"Ga": [[14.47, 2.24, 0.23], [12.82, 10.55, 14.89], [14.92, 1.93, 11.47], [10.69, 0.17, 4.59], [10.7, 11.96, 2.49], [4.61, 2.61, 3.96], [3.47, 12.97, 9.86], [0.7, 12.62, 0.04]], "Ge": [[5.64, 6.95, 14.92], [14.7, 13.14, 11.87], [1.18, 6.29, 4.43], [7.43, 14.37, 2.21], [13.39, 5.23, 2.27], [15.06, 5.14, 9.89], [10.45, 3.3, 0.95], [0.05, 15.02, 8.8], [4.38, 6.49, 5.78], [6.71, 3.86, 6.83], [10.28, 10.72, 6.32], [6.03, 10.39, 12.67], [13.48, 8.94, 11.72], [7.69, 1.55, 9.85]], "Te": [[10.51, 12.29, 11.5], [4.76, 12.93, 14.82], [9.57, 13.49, 0.58], [8.33, 1.84, 7.3], [11.84, 0.81, 6.92], [5.28, 7.19, 8.32], [8.79, 11.65, 4.3], [2.79, 11.67, 5.32], [10.51, 10.2, 13.66], [1.94, 14.35, 1.53], [1.06, 12.58, 8.88], [11.02, 8.1, 11.84], [13.16, 3.13, 3.9], [13.42, 13.1, 14.44], [14.3, 4.43, 7.47], [15.14, 0.89, 2.45], [4.88, 10.66, 10.14], [3.23, 13.95, 12.3], [10.4, 2.75, 3.65], [15.07, 4.77, 0.41], [3.12, 6.54, 2.65], [3.08, 6.91, 11.9], [12.34, 12.25, 6.7], [10.98, 6.37, 9.2], [9.05, 4.38, 12.6], [13.2, 0.1, 10.41], [12.02, 9.84, 2.09], [6.77, 7.65, 2.04], [4.88, 14.43, 8.2], [2.48, 9.05, 10.23], [11.69, 3.86, 7.98], [1.65, 1.68, 9.63], [2.48, 4.86, 10.05], [7.58, 5.36, 4.88], [8.05, 7.13, 13.75], [7.05, 3.01, 3.16], [4.12, 3.57, 6.41], [12.44, 8.02, 7.62], [8.42, 14.2, 5.35], [4.67, 0.0, 4.21], [8.07, 13.04, 13.18], [13.13, 11.28, 10.55], [6.54, 14.5, 10.47], [1.14, 3.66, 4.6], [7.95, 0.66, 13.49], [10.53, 8.26, 5.45], [3.32, 9.44, 3.31], [14.8, 7.82, 9.71], [0.78, 1.08, 13.66], [0.75, 10.45, 1.64], [9.96, 13.36, 8.72], [12.01, 14.2, 2.71], [11.04, 5.82, 1.33], [5.69, 9.17, 4.92], [9.86, 1.89, 11.34], [2.58, 14.5, 5.91], [5.4, 11.5, 6.52], [13.65, 4.21, 11.78], [14.69, 8.93, 14.01], [1.93, 7.32, 6.66], [14.26, 10.54, 5.56], [2.81, 3.59, 2.24], [4.52, 4.67, 14.72], [0.24, 12.28, 3.67], [7.04, 5.21, 9.13], [7.99, 3.6, 15.1], [14.46, 0.13, 6.28], [4.19, 9.01, 14.19], [5.95, 11.99, 2.14], [1.8, 11.63, 13.02], [7.68, 10.03, 1.02], [5.69, 0.3, 0.19], [7.26, 8.32, 11.42], [8.0, 7.74, 6.92], [14.07, 7.26, 3.75], [8.68, 10.9, 8.36], [11.97, 1.82, 14.69], [5.67, 3.09, 10.4]]}}, "density": {"method": "The volume that VASP's r²SCAN+rVV10 gave after the learned potential's quench.", "known_error": "It was about 4% under the measured density in 32 chalcogenide glasses and films.", "g_per_cm3": 5.46}, "thermal_conductivity": {"method": "Calculated by the harmonic theory of Allen and Feldman, in r²SCAN+rVV10 without spin, by our plane-wave PAW DFT code. That relaxed the cell's atoms again at its volume, to 0.003 eV/Å, and found its force constants by perturbation theory, at 420 eV and Γ. They were interpolated to 4×4×4 wavevectors. The long-ranged forces of the Born charges are left out in this cell, where the filled and empty levels at that k-point, which may be a defect's, lie within 0.5 eV, and the levels there are smeared by 0.05 eV. A mode's diffusivity sums its couplings to the others by the heat flux, and we gave that sum's delta function a Gaussian's standard deviation of 0.28 meV, which is four spacings of the lower half of the modes. The modes have Bose–Einstein statistics, and the structure is frozen at every temperature. Anharmonicity, the long free paths of sound waves, any electrons' heat and a film's interfaces are left out.", "known_error": "It usually reads low, and it failed its check on changes. For about 35 chalcogenide glasses and films at room temperature, it gave a median of about 0.75 of the measured value, and 0.6 to 1.15 for eight in ten. Most bulk selenides read about 0.7, as did Ge₂Sb₂Te₅, the best-measured film, while one laboratory's films and two Te-rich glasses mostly read high. It followed the changes among bulk Ge–Ga–Se glasses, but among like tellurides it did worse than assuming none. Other temperatures are unchecked, and many such glasses soften or crystallise below 600 K.", "at_300_k_w_per_m_k": 0.132, "along_x_y_and_z_at_300_k_w_per_m_k": [0.126, 0.135, 0.135], "by_temperature_w_per_m_k": {"100 K": 0.125, "150 K": 0.129, "200 K": 0.131, "250 K": 0.132, "300 K": 0.132, "400 K": 0.132, "500 K": 0.133, "600 K": 0.133}}, "run_times": ["r²SCAN+rVV10 relaxation, perturbation theory and Allen–Feldman sums in our DFT code (100 atoms): 4,263 s on 16 vCPUs (AMD EPYC)."]}